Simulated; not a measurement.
{"formula": "TlAgBaCl6", "space_group": "P312", "property": "refractive index and optical absorption", "method": {"name": "r²SCAN+rVV10 by independent particles, moved to HSE06's gap, without excitons, local fields, phonons or spin–orbit coupling", "program": "dft", "known_error": "In our tests on 54 crystals with direct gaps over 1.2 eV, it missed the refractive index measured below the gap by 3% on average, while Abbe numbers were about a quarter too high, and absorption near the edge was often only half the measured."}, "notes": ["If p, d or f levels of Tl form a band edge, spin–orbit coupling mixes them, which can brighten a weak or forbidden transition, though not one that parity forbids.", "The onsets share the error of HSE06's gap. In our tests on 80 compounds of Cu or Ag, HSE06 missed the measured gap by 0.35 eV on average, and was usually too narrow.", "In our tests on five halides of Tl or Pb, HSE06's gap with the coupling was 0.4 to 1.0 eV narrower than the measured one.", "The remaining notes are on the crystal's structure and ground state.", "r²SCAN+rVV10 puts Cu's and Ag's filled d levels too high, so such a compound's gap is typically 1 to 2 eV too narrow, and can close."], "values": {"refractive_index_at_long_wavelengths": 1.83, "electronic_permittivity": 3.36, "refractive_index_at_589_nm": 1.89, "refractive_index_at_589_nm_by_polarisation": {"across c": 1.9, "along c": 1.87}, "birefringence_at_long_wavelengths": 0.019, "birefringence_at_589_nm": 0.025, "abbe_number": null, "onset_of_direct_absorption_at_1_per_μm_eV": 2.74, "onset_above_band_gap_eV": 0.33, "onset_of_direct_absorption_at_10_per_μm_eV": 3.81, "direct_absorption_at_589_nm_per_μm": 0, "efficiency_of_an_ideal_solar_cell_0.5_μm_thick_by_direct_absorption_percent": 4.1}, "structure": {"cell": {"a": 6.88, "c": 6.513}, "sites": [["Tl", "1a", 0, 0, 0], ["Ag", "1c", "1/3", "2/3", 0], ["Ba", "1f", "2/3", "1/3", 0.5], ["Cl", "6l", 0.0268, 0.3208, 0.7677]], "relaxed_in": "r²SCAN+rVV10", "starting_structure": "a calculated one from the Alexandria database"}, "ground_state": {"method": "r²SCAN+rVV10", "program": "dft", "energy_above_hull_meV_per_atom": 51, "magnetic_order": "none"}, "notes_on_the_results": {"notes": ["Every transition is moved up by 1.05 eV, which makes the least direct gap 2.56 eV, as in HSE06. The band gap in HSE06 is 2.40 eV, and without phonons nothing is absorbed between the two.", "The transition across r²SCAN+rVV10's least direct gap, at Γ, is forbidden or nearly so: its Kane energy 2|p|²/m is under 0.01 eV. The first transition at that point whose mean Kane energy is 1 eV or more lies 2.01 eV higher.", "Up to 10 eV, the mean ε₂, smoothed by 0.1 eV, has 5 peaks, of which the lowest in energy and the most prominent are 0.27 at 2.8 eV, 2.4 at 5.0 eV, 5.6 at 6.5 eV and 4.1 at 8.3 eV.", "The mean index rises by 0.0594 from 656 to 486 nm, for an Abbe number of 14.9, which doesn't count, since the crystal absorbs at or near those wavelengths.", "Sunlight (AM1.5G) offers 7.4 mA/cm² above the band gap of 2.40 eV, of which a film 500 nm thick on a mirror, with no reflection at its front, absorbs 2.2 by direct transitions. With only the radiative loss of a perfect absorber with that gap, a film's efficiency would be 4.1%.", "The remaining notes are on the crystal's structure and ground state.", "The crystal's relaxation began in space group C2 with 9 atoms in the primitive cell, and ended within 0.03 Å of the higher symmetry of space group P312."]}, "run_times": {"this_property": ["HSE06 single point with band energies (9 atoms, 4×4×4 k-mesh, bands at 4 k-points): 27 s on 16 vCPUs (AMD EPYC).", "r²SCAN+rVV10 single point with independent-particle optics (9 atoms, 64 k-points, 95 bands, k·p interpolation between the k-points): 83 s on 4 vCPUs (Intel Xeon).", "r²SCAN+rVV10 single point with independent-particle optics (9 atoms, 64 k-points, 1 k-point for the optics, 23 empty bands): 37 s on 4 vCPUs (Intel Xeon).", "Together these used 15 vCPU-minutes."]}}